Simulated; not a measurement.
{"formula": "BaMo6Se8", "space_group": "R-3", "property": "band gap", "method": {"name": "HSE06, without phonons or spin–orbit coupling", "program": "dft", "known_error": "In our tests HSE06 closed several narrow gaps, of up to 0.3 eV, and an optical one of 0.75 eV. A zero can also be false where the real crystal has a lower symmetry."}, "notes": ["The calculation keeps the crystal's symmetry, so it could miss a gap that needs orbitals or charges to order, or atoms to pair."], "values": {"band_gap_eV": 0.0}, "measured": ["Measured: band gap 0 eV (Chevrel, a metal, no gap)."], "structure": {"cell": {"a": 9.724, "c": 12.381}, "sites": [["Ba", "3a", 0, 0, 0], ["Mo", "18f", 0.0101, 0.1625, 0.4112], ["Se", "6c", 0, 0, 0.2508], ["Se", "18f", 0.0113, 0.3695, 0.2499]], "relaxed_in": "r²SCAN", "starting_structure": "a calculated one from the Alexandria database"}, "ground_state": {"method": "r²SCAN", "program": "dft", "energy_above_hull_meV_per_atom": 8, "band_gap_eV": 0.0, "magnetic_order": "none"}, "notes_on_the_results": {"notes": ["The remaining notes are on the crystal's structure and ground state.", "The ground state's Fermi level lies about 0.2 eV below a gap of about 1.2 eV, with 2 holes between them for every 15 atoms."]}, "run_times": {"this_property": ["HSE06 single point with band energies (15 atoms, 54 k-points, bands at 6 k-points): 34 s on 16 vCPUs (AMD EPYC).", "HSE06 single point (15 atoms, 54 k-points): 17 s on 16 vCPUs (AMD EPYC).", "Together these used 14 vCPU-minutes."]}}